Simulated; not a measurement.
{"formula": "Na2CaZrSi2O7F2", "space_group": "P2_1/c", "property": "point defect", "of": {"defect": "Na vacancy", "site": ["Na", "4e", 0.1139, 0.0743, 0.1182]}, "method": {"name": "HSE06 supercell at one k-point, with the atoms held where r²SCAN left them after a search in PBEsol, and corrected for its size", "program": "VASP 6.6.1, with our DFT code for the band gap and the permittivities, and pydefect 0.10.1 for the correction", "known_error": "This sort of defect wasn't checked systematically, but donors' levels deeper than 0.1 eV were 0.3 eV from measured ones on average, and anion vacancies' 0.5 eV; it binds localised holes less deeply than our study in r²SCAN, by up to 2 eV in the widest gaps."}, "notes": ["Charges from +1 to −1 were calculated, in a supercell of 120 atoms whose images lie 12.4 Å apart. There, at one mean-value k-point, away from Γ, VASP relaxed nine defect structures with PBEsol, and then, with r²SCAN, the best at each charge that the defect held. A relaxation stops, often at its first step in the second functional, once it is predicted to gain under 4 meV more in the first or 8 meV in the second, and that gain is counted. One that runs out of steps may have up to 50 meV left. The size correction (after Kumagai and Oba) uses a static permittivity of 7.4 to 13.1 by axis. Of two sites it is on the one that is lowest at a charge of −1, by 0.02 eV in PBEsol. Its other charges were started only there, and on another site its levels may differ.", "The remaining notes are on the crystal's structure and ground state.", "The gap in r²SCAN is typically 20 to 30% too narrow, by our tests."], "caution": "Some of these results are doubtful; see the notes after them.", "values": {"host_band_gap_eV": 6.73, "stable_charges": [0, -1], "further_charges_may_be_stable": true, "transition_levels": [{"charges": "0/-1", "above_valence_band_eV": 1.01, "below_conduction_band_eV": 5.72}]}, "structure": {"cell": {"a": 7.276, "b": 10.495, "c": 10.018, "beta": 89.93}, "sites": [["Na", "4e", 0.1139, 0.0743, 0.1182], ["Na", "4e", 0.3721, 0.5648, 0.3781], ["Ca", "4e", 0.1278, 0.7017, 0.1076], ["Zr", "4e", 0.3735, 0.197, 0.3892], ["Si", "4e", 0.097, 0.1193, 0.6697], ["Si", "4e", 0.3457, 0.6203, 0.8345], ["O", "4e", 0.1253, 0.6507, 0.8382], ["O", "4e", 0.1343, 0.5194, 0.226], ["O", "4e", 0.1625, 0.143, 0.5156], ["O", "4e", 0.1666, 0.2363, 0.7648], ["O", "4e", 0.381, 0.0245, 0.2861], ["O", "4e", 0.4126, 0.6464, 0.9859], ["O", "4e", 0.4221, 0.7285, 0.7333], ["F", "4e", 0.1331, 0.611, 0.5168], ["F", "4e", 0.3742, 0.1267, 0.9879]], "relaxed_in": "r²SCAN", "starting_structure": "a measured one from the Crystallography Open Database"}, "ground_state": {"method": "r²SCAN", "program": "our DFT code", "energy_above_hull_meV_per_atom": 0, "magnetic_order": "none"}, "notes_on_the_results": {"notes": ["VASP then ran HSE06 on two of the defect's structures and on the perfect cell, with the atoms held. Those are the states that were stable in r²SCAN or might become so, and the hybrid hasn't tested any other charge. The valence-band top is the perfect cell's highest level, moved by r²SCAN's step from its k-point to the true top, and the gap of 6.7 eV is HSE06's by our DFT code.", "As the Fermi level rises through the gap, the defect's charge goes from 0 to −1. (0/−1) lies 1.01 eV above the valence-band top and 5.72 eV below the conduction-band bottom. No positive state was found to be stable in the gap (but no starting structure put a second hole into the first one's distortion).", "Counting from the valence-band top, the study from r²SCAN's energies, in the same gap, has (0/−1) at 2.01 eV. That study's energy at a charge of 0 isn't plain r²SCAN's, whose self-interaction tends to spread a carrier. The trapped hole's energy is taken from its orbital, as calculated in the same structure without that carrier.", "At a charge of −1, its 3 nearest F (at first 2.20 to 2.36 Å away) move by 0.2 to 0.4 Å outwards, and its 3 nearest O (at first 2.46 to 2.62 Å away) move about 0.15 Å outwards. At a charge of 0, with one unpaired electron and 81% of the atoms' spin on one O, its 3 nearest F (at first 2.20 to 2.36 Å away) move about 0.2 Å outwards, and its 3 nearest O (at first 2.46 to 2.62 Å away) move by 0.1 to 0.3 Å outwards.", "With self-interaction taken out, the study in r²SCAN traps a hole 2.01 eV from the valence-band top, at a charge of 0. Methods can differ by half an eV or more on such a carrier, even on one structure.", "HSE06 often makes so wide a gap too narrow, by a few tenths of an eV or, in the widest, by over 2 eV, so levels may lie further from one edge or both than is given, and one just inside the true gap may be missed."]}, "run_times": {"this_property": ["Our DFT code, r²SCAN single point (60 atoms, 16 k-points): 8 s on 16 vCPUs (AMD EPYC).", "Our DFT code, HSE06 single point with band energies (60 atoms, 12 k-points, bands at 3 k-points): 5.2 min on 32 vCPUs (Intel Xeon).", "Our DFT code, r²SCAN single point with band energies (60 atoms, 36 k-points, bands at 4 k-points): 39 s on 16 vCPUs (Intel Xeon).", "Our DFT code, r²SCAN DFPT Γ-point phonons, permittivity and Born charges with their ground state (60 atoms, 16 k-points, further k-points of its own for the field's response): 7.2 min on 16 vCPUs (Intel Xeon).", "pydefect, finite-size charge corrections, 16 runs: 2 to 3 s each on 4 vCPUs, summing to 37 s.", "Its runs, timed or not, include those on the perfect crystal, and the semilocal search for the defect's structures."]}}